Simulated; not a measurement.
{"formula": "Cs2AgI5", "space_group": "Fmmm", "property": "Bader charges", "method": {"name": "r²SCAN+rVV10, with Bader's analysis of the density", "program": "our DFT code", "known_error": "In our tests on over 100 crystals, our DFT code's and VASP's mean charges of an element differed by 0.01 e in the median, and by about 0.3 e at most, in perchlorates, where our DFT code's match a calculation with all the electrons."}, "notes": ["Sites are numbered by element in the order of the structure's list, and are given only where an element's atoms differ by 0.05 e or more.", "A Bader charge is not an oxidation state: in a salt it's usually smaller, and in an alloy it also counts how the atoms share the space.", "Our own script averages the atoms' charges, and gives any maximum of the density on a bond between two like atoms of a non-metal or metalloid to those atoms.", "The values leave out spin–orbit coupling.", "The remaining notes are on the crystal's structure and ground state.", "The gap of a halide in r²SCAN+rVV10 is typically 25 to 35% too narrow, by our tests."], "structure": {"cell": {"a": 9.027, "b": 12.275, "c": 13.199}, "sites": [["Cs", "8f", 0.25, 0.25, 0.25], ["Ag", "4a", 0, 0, 0], ["I", "4b", 0, 0, 0.5], ["I", "8h", 0, 0.2576, 0], ["I", "8i", 0, 0, 0.201]], "relaxed_in": "r²SCAN+rVV10", "starting_structure": "a calculated one from the Alexandria database"}, "values": {"mean_charges_e": {"Cs": 0.83, "Ag": 0.31, "I": -0.39}, "charges_of_unlike_sites_e": {"I1": -0.07, "I2": -0.41, "I3": -0.54}, "mean_basin_volumes_Å3": {"Cs": 40.6, "Ag": 28.2, "I": 51.0}}, "ground_state": {"method": "r²SCAN+rVV10", "program": "our DFT code", "energy_above_hull_meV_per_atom": 38, "magnetic_order": "none"}, "run_times": {"this_property": ["Our DFT code, r²SCAN+rVV10 single point with Bader charges (8 atoms, 105 k-points): 39 s on 4 vCPUs (Intel Xeon)."]}}